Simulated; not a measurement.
{"formula": "YMnSi", "space_group": "Pnma", "property": "phonon-limited electrical resistivity", "method": {"name": "Harmonic phonons and their coupling to each spin's electrons by linear response in PBEsol, without spin–orbit coupling, and then the Boltzmann equation with the spins held in the ground state's order, whose result our own script scales to the converged plasma energies", "program": "dft", "known_error": "It leaves out magnons and disorder of the spins, and in our tests it gave 0.24 to 0.79 times the measured resistivities of seven magnets that are ordered at 300 K, and Fe's current a polarisation of 21%, against 77% measured in a film (arXiv:2412.20531)."}, "notes": ["The mesh of phonons stands for a supercell 11 Å wide.", "Magnons and disorder of the spins are left out. They add to the resistivity and mix the two spins' currents, the more so the nearer the ordering temperature is, which isn't calculated here.", "A magnet's phonons are interpolated plainly, with no correction from the mesh for the Fermi surface, which can put λ a fifth or more off.", "These numbers are for spins that are held in order, which can itself make directions differ. If the real crystal orders only below 300 K, or not at all, then at 300 K its current isn't polarised, and any disordered moments may scatter more than the phonons do.", "It's in PBEsol since we don't run r²SCAN's linear response on magnets.", "The remaining notes are on the crystal's structure and ground state.", "A non-collinear magnetic order, of which none was calculated, may be lower.", "r²SCAN can give a metal moments that are too large, or that the real one lacks, and can choose the wrong order.", "r²SCAN's large moments on Mn made several metals' volumes over 5% too large in our tests."], "caution": "Some of these results are doubtful; see the notes after them.", "values": {"resistivity_300K_microohm_cm": 170, "resistivity_by_axis_300K_microohm_cm": {"a": 220, "b": 160, "c": 140}, "current_weighted_mean_free_path_300K_nm": 1.7, "size_of_the_currents_spin_polarisation_percent": 0, "carriers_by_spin": {"each": {"plasma_energy_eV": 1.3, "states_at_fermi_level_per_eV_per_atom": 0.5, "electron_phonon_coupling_lambda": 0.47, "transport_electron_phonon_coupling": 0.5}}}, "structure": {"cell": {"a": 6.983, "b": 4.123, "c": 7.997}, "sites": [["Y", "4c", 0.018, 0.25, 0.1836], ["Mn", "4c", 0.1445, 0.25, 0.5619], ["Si", "4c", 0.2795, 0.25, 0.8864]], "relaxed_in": "r²SCAN", "starting_structure": "a calculated one from the Materials Cloud three-dimensional crystals database, as copied in the data set Massive Atomic Diversity"}, "ground_state": {"method": "r²SCAN", "program": "dft", "energy_above_hull_meV_per_atom": 16, "magnetic_order": "antiferromagnetic"}, "notes_on_the_results": {"notes": ["The values aren't for the structure given, but for the one to which it relaxes again in PBEsol, where its volume is 8.1% smaller and its cell's proportions change by 4%. The moments within its atoms' spheres are 28% below the ground state's.", "The resistivity that is given without an axis is the inverse of the conductivity's mean over directions, any mean free path is a mean too, and each plasma energy a root mean square. The mean free path is so short that a real crystal's resistivity would begin to saturate.", "The two spins conduct alike along every direction, so the current isn't polarised.", "Any mean free path isn't scaled to the converged plasma energies, and its convergence wasn't checked. With an eighth of the points on the mesh for the Fermi surface, the resistivity differs by up to 3%. For any spin that carries much of the current, the full mesh's density of states is within 3% of the converged one. The phonons' own mesh wasn't refined. At q = (0, 0, 0.5), q = (0, 0.5, 0.5), q = (0.5, 0, 0.5) and q = (0.5, 0.5, 0.5) in the reciprocal axes of the cell that is given, where a distortion would double the primitive cell, the phonons are merely interpolated, so an instability there could be missed.", "In PBEsol the crystal relaxed again to a volume 8% smaller than the ground state's. So a difference from a value for the structure given may be partly the structure's.", "The remaining notes are on the crystal's structure and ground state.", "The crystal lies 16 meV per atom above another structure of this formula, one from the Materials Project in space group P4/nmm."]}, "run_times": {"this_property": ["PBEsol single point (12 atoms, 54 k-points, spin-polarised): 13 s on 4 vCPUs (AMD EPYC).", "PBEsol single point (12 atoms, 450 k-points, spin-polarised): 17 s on 16 vCPUs (AMD EPYC).", "PBEsol relaxation (12 atoms, 168 k-points, spin-polarised, 6 steps): 19 s on 16 vCPUs (AMD EPYC).", "PBEsol DFPT electron–phonon coupling with its ground state and Boltzmann resistivity (12 atoms, 216 k-points, 8-point q-mesh, 4,096-point fine k- and q-mesh, spin-polarised): 45 min on 60 vCPUs (Intel Xeon).", "Together these used 45 vCPU-hours."]}}